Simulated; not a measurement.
{"material": "amorphous Ti₇₉Pb₂₁ oxide", "family": "optical oxide films and glasses", "design": {"base": "Ti", "second": "Pb", "second_percent": 21, "third": null, "third_percent": 0, "fourth": null, "fourth_percent": 0}, "nominal_atomic_percent": {"O": 64.16, "Pb": 7.53, "Ti": 28.32}, "method": "One cell of this glass, which learned potentials quenched from the melt and DFT then relaxed. One cell's values scatter about the glass's. Springs kept the hot anions from pairing. So fast a quench leaves more disorder than a real glass has, and the composition may really crystallise or unmix. VASP then calculated the cells in r²SCAN+rVV10 at one k-point, without spin. A learned potential proposes how the ions follow a strain or a field, and directions in which it slides are pinned. That can leave one cell's modulus a fifth too high. The moduli are Voigt's averages, an upper bound. Neighbours are counted within 1.32 times the cation's usual distance to its three nearest anions, and their means are over the cations. The mean bond length averages each kind of bond's median. The formation energy is from the elements' crystals and molecules, with no correction. The electrons' responses are plain r²SCAN's. The spectrum is of independent electrons on a finer mesh, with the empty bands raised by HSE06's shift. Tauc's line is fitted where α is 30,000 to 200,000 per cm, and no gap is given where it ends well below the cells' lowest transitions. The index is at 633 nm, from ε∞ in a finite field, with that spectrum's dispersion.", "check_against_measurements": {"summary": "Against measurements on dense films and bulk glasses of oxides and oxynitrides, this method's mean error, and its root-mean-square error in a change, were: density 1% low and 5% (45 cases); Young's modulus 18% low and 21% (29 cases); index 1% high and 3% (34 cases); dielectric constant κ 3% low and 37% (76 cases); Tauc gap 13% low and 23% (31 cases, and 1 with no value). Over amorphous materials of all sorts, they were 1% high and 2% for 50 bond lengths, and 1% high and 13% for 53 coordination numbers. No formation energy or thermal conductivity was compared.", "properties": {"density": {"bar": "met", "least_change_taken_as_resolved": "12%"}, "Young's modulus": {"bar": "missed, with an error in a change of 21% (23% among films), against a bar of 11% and 64% for predicting no change", "least_change_taken_as_resolved": "26%"}, "refractive index": {"bar": "missed, with an error in a change of 4.1% among films, against a bar of 3.5% and 19% for predicting no change", "least_change_taken_as_resolved": "7%"}, "dielectric constant κ": {"bar": "missed, with an error in a change of 37% (45% among films), against a bar of 15% and 90% for predicting no change", "least_change_taken_as_resolved": "57%"}, "Tauc gap": {"bar": "missed, with an error in a change of 23%, against a bar of 9% and 39% for predicting no change", "least_change_taken_as_resolved": "26%"}, "mean bond length": {"bar": "missed, with an error in a change of 2.7% among films, against a bar of 2% and 22% for predicting no change", "least_change_taken_as_resolved": "4%"}, "mean coordination number": {"bar": "missed, with an error in a change of 13% (15% among films), against a bar of 10% and 69% for predicting no change", "least_change_taken_as_resolved": "17%"}}}, "atoms_in_the_cell": {"O": 63, "Pb": 7, "Ti": 28}, "density_g_per_cm3": 5.035, "youngs_modulus_gpa": 85.707, "mean_coordination": 5.771, "mean_bond_length_angstrom": 2.092, "formation_energy_ev_per_atom": -3.03, "bulk_modulus_gpa": 74.936, "shear_modulus_gpa": 32.728, "failures": [], "structure_from_the_learned_potential": {"cubic_cell_side_angstrom": 10.8, "positions_angstrom": {"O": [[0.787, 3.29, 2.873], [3.069, 4.149, 8.04], [0.646, 5.607, 6.727], [2.866, 9.656, 10.17], [1.268, 1.12, 9.185], [10.218, 2.411, 4.753], [8.122, 6.29, 10.052], [8.131, 9.014, 10.755], [2.524, 7.612, 6.537], [1.851, 7.134, 9.253], [0.843, 9.348, 8.021], [2.646, 5.637, 2.949], [9.783, 10.071, 4.919], [2.717, 7.09, 0.943], [2.051, 2.097, 5.67], [9.888, 7.014, 8.412], [1.866, 9.0, 4.34], [9.411, 1.144, 1.627], [5.117, 8.403, 6.206], [8.067, 6.911, 2.168], [0.192, 4.751, 9.573], [2.12, 4.487, 0.491], [10.189, 0.904, 7.122], [3.135, 10.442, 6.434], [4.134, 1.486, 9.051], [0.624, 0.394, 3.241], [8.507, 3.611, 9.527], [4.352, 3.41, 1.603], [6.927, 2.142, 0.727], [4.678, 10.32, 4.485], [0.404, 7.271, 3.306], [1.633, 9.099, 1.896], [8.195, 3.361, 2.868], [6.702, 8.62, 3.655], [8.733, 4.873, 7.343], [0.109, 7.132, 0.445], [3.916, 7.72, 3.839], [8.989, 9.426, 7.978], [4.71, 0.656, 0.513], [4.775, 6.257, 7.748], [9.266, 0.596, 9.836], [7.331, 10.461, 2.087], [10.442, 7.864, 6.061], [2.409, 1.52, 0.903], [5.079, 1.738, 6.06], [9.529, 5.248, 4.616], [5.299, 5.709, 2.347], [5.872, 3.539, 9.661], [3.078, 1.532, 3.537], [5.723, 1.373, 3.03], [6.761, 7.939, 8.387], [4.474, 5.531, 10.407], [5.732, 8.083, 1.269], [6.067, 4.109, 7.323], [9.696, 9.036, 2.165], [8.002, 2.376, 6.49], [7.849, 1.099, 4.165], [6.886, 1.374, 8.727], [7.334, 10.183, 5.823], [0.119, 9.783, 10.57], [5.883, 6.096, 5.048], [8.019, 7.325, 6.151], [10.008, 5.078, 1.874]], "Pb": [[2.846, 5.406, 5.997], [1.004, 2.907, 7.58], [6.38, 3.408, 5.059], [5.704, 10.538, 7.462], [7.038, 4.724, 0.886], [0.453, 2.7, 0.547], [4.64, 7.806, 10.033]], "Ti": [[0.166, 9.483, 3.538], [7.32, 8.594, 1.741], [10.581, 10.799, 8.661], [7.704, 1.589, 2.251], [1.213, 1.924, 3.959], [1.543, 8.674, 0.175], [9.723, 6.083, 6.229], [2.27, 7.455, 2.848], [9.921, 6.921, 2.028], [3.66, 1.032, 5.329], [4.646, 4.669, 8.673], [3.63, 5.126, 1.437], [2.935, 0.704, 10.154], [6.102, 7.061, 6.707], [9.111, 1.211, 5.563], [8.833, 8.992, 6.208], [5.749, 1.777, 10.094], [0.931, 7.676, 7.566], [9.358, 10.435, 0.564], [3.349, 8.92, 5.436], [4.171, 1.68, 1.997], [7.401, 3.125, 8.126], [1.291, 5.888, 10.46], [5.59, 7.031, 3.521], [6.469, 10.48, 4.011], [9.273, 5.235, 9.076], [8.355, 7.999, 9.183], [9.829, 3.99, 3.373]]}}, "structure_relaxed_by_dft": {"cubic_cell_side_angstrom": 10.78, "positions_angstrom": {"O": [[0.766, 3.259, 2.855], [3.067, 4.162, 7.986], [0.663, 5.615, 6.679], [2.868, 9.637, 10.163], [1.267, 1.114, 9.172], [10.174, 2.413, 4.746], [8.12, 6.283, 10.025], [8.092, 9.004, 10.748], [2.544, 7.593, 6.512], [1.853, 7.151, 9.244], [0.873, 9.34, 7.973], [2.62, 5.642, 2.939], [9.734, 10.051, 4.898], [2.752, 7.077, 0.929], [2.045, 2.139, 5.655], [9.891, 7.0, 8.386], [1.866, 8.954, 4.324], [9.384, 1.127, 1.627], [5.113, 8.381, 6.197], [8.054, 6.869, 2.208], [0.208, 4.722, 9.535], [2.102, 4.473, 0.503], [10.17, 0.889, 7.092], [3.11, 10.421, 6.42], [4.096, 1.581, 9.066], [0.627, 0.359, 3.259], [8.522, 3.595, 9.491], [4.328, 3.377, 1.534], [6.894, 2.183, 0.747], [4.655, 10.305, 4.481], [0.393, 7.244, 3.319], [1.588, 9.051, 1.878], [8.154, 3.352, 2.901], [6.721, 8.621, 3.689], [8.737, 4.874, 7.306], [0.119, 7.073, 0.462], [3.936, 7.722, 3.8], [9.0, 9.413, 7.986], [4.7, 0.639, 0.508], [4.753, 6.29, 7.765], [9.285, 0.613, 9.825], [7.296, 10.449, 2.093], [10.437, 7.87, 6.039], [2.377, 1.499, 0.913], [5.068, 1.731, 6.078], [9.51, 5.264, 4.573], [5.28, 5.634, 2.37], [5.903, 3.579, 9.631], [3.063, 1.522, 3.536], [5.702, 1.37, 3.029], [6.772, 7.934, 8.355], [4.454, 5.507, 10.395], [5.753, 8.0, 1.366], [6.074, 4.172, 7.298], [9.648, 8.986, 2.169], [7.958, 2.364, 6.488], [7.812, 1.105, 4.162], [6.858, 1.38, 8.748], [7.328, 10.191, 5.846], [0.083, 9.692, 10.505], [5.891, 6.102, 5.023], [8.023, 7.313, 6.131], [9.963, 5.018, 1.84]], "Pb": [[2.864, 5.387, 5.911], [0.995, 2.954, 7.571], [6.354, 3.435, 5.035], [5.694, 10.522, 7.471], [7.056, 4.724, 0.905], [0.406, 2.691, 0.519], [4.655, 7.794, 10.052]], "Ti": [[0.149, 9.427, 3.545], [7.35, 8.577, 1.796], [10.585, 10.764, 8.626], [7.679, 1.584, 2.249], [1.198, 1.906, 3.956], [1.541, 8.633, 0.146], [9.705, 6.086, 6.194], [2.264, 7.455, 2.845], [9.908, 6.851, 2.049], [3.638, 1.043, 5.338], [4.639, 4.677, 8.643], [3.629, 5.121, 1.418], [2.921, 0.71, 10.143], [6.093, 7.028, 6.691], [9.07, 1.205, 5.571], [8.825, 8.984, 6.211], [5.709, 1.822, 10.093], [0.962, 7.657, 7.529], [9.333, 10.402, 0.548], [3.372, 8.911, 5.413], [4.142, 1.664, 1.982], [7.376, 3.133, 8.129], [1.298, 5.862, 10.426], [5.601, 7.029, 3.468], [6.45, 10.484, 4.014], [9.272, 5.233, 9.036], [8.352, 7.988, 9.173], [9.8, 3.957, 3.379]]}}, "run_times": ["melt and quench on the learned potential PET-MAD-S 1.6 (with VASP's single points, to correct its pressure), 6 runs (98 to 100 atoms): 5,068 to 8,589 s each on 4 vCPUs (AMD EPYC).", "r²SCAN+rVV10 relaxation in VASP, 6 runs (98 to 100 atoms): 450 to 8,115 s each on 16 vCPUs (AMD EPYC, Intel Xeon).", "r²SCAN response to a field in VASP, 4 runs (98 to 100 atoms): 913 to 2,374 s each on 16 vCPUs (AMD EPYC, Intel Xeon).", "r²SCAN response to a field in VASP (again, by damped steps, as the Born charges had missed their sum rule), 4 runs (98 to 100 atoms): 1,455 to 3,698 s each on 16 vCPUs (AMD EPYC, Intel Xeon).", "r²SCAN+rVV10 force constants in VASP, 4 runs (98 to 100 atoms): 1,019 to 1,418 s each on 16 vCPUs (AMD EPYC, Intel Xeon).", "r²SCAN+rVV10 elastic constants in VASP, 5 runs (98 to 100 atoms): 1,199 to 2,911 s each on 16 vCPUs (AMD EPYC).", "HSE06 levels in VASP, 4 runs (98 to 100 atoms): 253 to 698 s each on 16 vCPUs (AMD EPYC, Intel Xeon).", "r²SCAN optical spectrum in VASP, 4 runs (98 to 100 atoms): 583 to 1,404 s each on 16 vCPUs (AMD EPYC).", "r²SCAN+rVV10 elastic constants in VASP, with no result: 2,023 s on 16 vCPUs (AMD EPYC)."]}